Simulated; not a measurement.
{"series": "Core levels after adsorption of the compounds M(NMe2)4 on bare GaAs(110)", "what_changes": "the central atom M", "about": "These values are gathered from the members' own records, and the series may have further members that aren't given here. A pair of members is compared in the methods that have both. The methods disagree on it if two put it in opposite orders, each by more than any stated margin, and it's otherwise too close to tell if one is within that margin. Signs are counted likewise. A percentage is null where the mean size is within the margin. Agreement between methods doesn't show that they're right.", "quantities": [{"quantity": "shift of the named atom's line from the free molecule's, in eV", "methods_and_checks": ["Plane-wave PAW DFT in VASP 6.6.1, as the difference of total energies with and without a core hole, corrected on a surface for the hole's periodic images. Each functional takes the same structure, which r²SCAN+rVV10 in our DFT code relaxed, mostly from a learned potential's proposal. Each element's binding energies are tied to one measured line, so the functionals' agreement on their size shows little, and it's their changes between members that test them. The runs have a frozen core, and on our test molecules r²SCAN's 2p shifts of Al, Si, P and S were on average 6 to 7% larger than all-electron PySCF's, by up to 0.6 eV, and some metals' were off by as large a share or more. A small shift whose initial- and final-state parts nearly cancel can be off by a larger one. A member with unlike atoms of an element gives the sort that its note names. Unless the quantity names an element, that atom can be of another element from one member to the next, as the one that binds comes first. Outside metals each face has its own zero, its vacuum level, so a change of binding energy between faces includes that of their potentials, and spectra wouldn't show it as it stands. Members can differ in their site and coverage, and their own records have the known errors."], "members": [{"member": "Ti(NMe2)4", "note": "2p3/2 of Ti in Ti(NMe2)4, bonded to 4 N, and to As of the surface; counted from free Ti(NMe2)4's Ti bonded to 4 N; its own record has a doubt; its sort is unchecked against measurements. Its energy was slow to settle, probably as electrons drifted into a level that the hole pulls down, so every functional's value may include some or all of that transfer.", "HSE06": 0.59, "PBEsol": 0.48}, {"member": "Zr(NMe2)4", "note": "3d5/2 of Zr in Zr(NMe2)4, bonded to 4 N, and to As of the surface; counted from free Zr(NMe2)4's Zr bonded to 4 N; its own record has a doubt; its sort is unchecked against measurements. Its energy was slow to settle, probably as electrons drifted into a level that the hole pulls down, so every functional's value may include some or all of that transfer.", "HSE06": 0.67, "PBEsol": 0.61}, {"member": "Sn(NMe2)4", "note": "3d5/2 of Sn in Sn(NMe2)4, bonded to 3 N, and to As of the surface; counted from free Sn(NMe2)4's Sn bonded to 4 N; its own record has a doubt; its sort is unchecked against measurements", "r²SCAN": -0.45, "HSE06": -0.45}, {"member": "Hf(NMe2)4", "note": "4f7/2 of Hf in Hf(NMe2)4, bonded to 4 N, and to As of the surface; counted from free Hf(NMe2)4's Hf bonded to 4 N; its sort is unchecked against measurements", "r²SCAN": 0.77, "HSE06": 0.76, "PBEsol": 0.67}]}, {"quantity": "N 1s binding energy from the clean face's vacuum level, in eV", "methods_and_checks": ["Plane-wave PAW DFT in VASP 6.6.1, as the difference of total energies with and without a core hole, corrected on a surface for the hole's periodic images. Each functional takes the same structure, which r²SCAN+rVV10 in our DFT code relaxed, mostly from a learned potential's proposal. Each element's binding energies are tied to one measured line, so the functionals' agreement on their size shows little, and it's their changes between members that test them. The runs have a frozen core, and on our test molecules r²SCAN's 2p shifts of Al, Si, P and S were on average 6 to 7% larger than all-electron PySCF's, by up to 0.6 eV, and some metals' were off by as large a share or more. A small shift whose initial- and final-state parts nearly cancel can be off by a larger one. A member with unlike atoms of an element gives the sort that its note names. Unless the quantity names an element, that atom can be of another element from one member to the next, as the one that binds comes first. Outside metals each face has its own zero, its vacuum level, so a change of binding energy between faces includes that of their potentials, and spectra wouldn't show it as it stands. Members can differ in their site and coverage, and their own records have the known errors."], "members": [{"member": "Ti(NMe2)4", "note": "1s of N in Ti(NMe2)4, bonded to 2 C and Ti, and to Ga of the surface; its sort is unchecked against measurements", "r²SCAN": 403.64, "HSE06": 403.68, "PBEsol": 403.74}, {"member": "Zr(NMe2)4", "note": "1s of N in Zr(NMe2)4, bonded to 2 C and Zr, and to Ga of the surface; its sort is unchecked against measurements", "r²SCAN": 403.67, "HSE06": 403.72, "PBEsol": 403.78}, {"member": "Sn(NMe2)4", "note": "1s of N in Sn(NMe2)4, bonded to 2 C and Sn, and to Ga of the surface; its own record has a doubt; its sort is unchecked against measurements", "r²SCAN": 403.73, "HSE06": 403.78, "PBEsol": 403.83}, {"member": "Hf(NMe2)4", "note": "1s of N in Hf(NMe2)4, bonded to 2 C and Hf, and to Ga of the surface; its sort is unchecked against measurements", "r²SCAN": 403.73, "HSE06": 403.78, "PBEsol": 403.84}], "agreement": {"margin": 0.1, "all methods": {"on_each_member's_sign": {"agree": 4, "disagree": 0}, "on_each_pair's_order": {"agree": 0, "disagree": 0, "too_close_to_tell": 6}}, "HSE06 against r²SCAN": {"on_each_member's_sign": {"agree": 4, "disagree": 0}, "on_each_pair's_order": {"agree": 0, "disagree": 0, "too_close_to_tell": 6}, "mean_difference": 0.0475, "mean_absolute_difference_as_percent_of_the_mean_size": 0.0, "mean_absolute_difference_in_changes_between_members_as_percent_of_their_mean_size": null}, "PBEsol against r²SCAN": {"on_each_member's_sign": {"agree": 4, "disagree": 0}, "on_each_pair's_order": {"agree": 0, "disagree": 0, "too_close_to_tell": 6}, "mean_difference": 0.105, "mean_absolute_difference_as_percent_of_the_mean_size": 0.0, "mean_absolute_difference_in_changes_between_members_as_percent_of_their_mean_size": null}}}, {"quantity": "C 1s binding energy from the clean face's vacuum level, in eV", "methods_and_checks": ["Plane-wave PAW DFT in VASP 6.6.1, as the difference of total energies with and without a core hole, corrected on a surface for the hole's periodic images. Each functional takes the same structure, which r²SCAN+rVV10 in our DFT code relaxed, mostly from a learned potential's proposal. Each element's binding energies are tied to one measured line, so the functionals' agreement on their size shows little, and it's their changes between members that test them. The runs have a frozen core, and on our test molecules r²SCAN's 2p shifts of Al, Si, P and S were on average 6 to 7% larger than all-electron PySCF's, by up to 0.6 eV, and some metals' were off by as large a share or more. A small shift whose initial- and final-state parts nearly cancel can be off by a larger one. A member with unlike atoms of an element gives the sort that its note names. Unless the quantity names an element, that atom can be of another element from one member to the next, as the one that binds comes first. Outside metals each face has its own zero, its vacuum level, so a change of binding energy between faces includes that of their potentials, and spectra wouldn't show it as it stands. Members can differ in their site and coverage, and their own records have the known errors."], "members": [{"member": "Ti(NMe2)4", "note": "1s of C in Ti(NMe2)4, bonded to 3 H and N; its sort is unchecked against measurements", "r²SCAN": 291.2, "HSE06": 291.2, "PBEsol": 291.12}, {"member": "Zr(NMe2)4", "note": "1s of C in Zr(NMe2)4, bonded to 3 H and N; its sort is unchecked against measurements", "r²SCAN": 291.08, "HSE06": 291.06, "PBEsol": 291.01}, {"member": "Sn(NMe2)4", "note": "1s of C in Sn(NMe2)4, bonded to 3 H and N; only 6 of the 8 such atoms; its own record has a doubt; its sort is unchecked against measurements", "r²SCAN": 290.83, "HSE06": 290.81, "PBEsol": 290.76}, {"member": "Hf(NMe2)4", "note": "1s of C in Hf(NMe2)4, bonded to 3 H and N; its sort is unchecked against measurements", "r²SCAN": 290.77, "HSE06": 290.76, "PBEsol": 290.68}], "agreement": {"margin": 0.1, "all methods": {"on_each_member's_sign": {"agree": 4, "disagree": 0}, "on_each_pair's_order": {"agree": 5, "disagree": 0, "too_close_to_tell": 1}}, "HSE06 against r²SCAN": {"on_each_member's_sign": {"agree": 4, "disagree": 0}, "on_each_pair's_order": {"agree": 5, "disagree": 0, "too_close_to_tell": 1}, "mean_difference": -0.0125, "mean_absolute_difference_as_percent_of_the_mean_size": 0.0, "mean_absolute_difference_in_changes_between_members_as_percent_of_their_mean_size": 4.5}, "PBEsol against r²SCAN": {"on_each_member's_sign": {"agree": 4, "disagree": 0}, "on_each_pair's_order": {"agree": 5, "disagree": 0, "too_close_to_tell": 1}, "mean_difference": -0.0775, "mean_absolute_difference_as_percent_of_the_mean_size": 0.0, "mean_absolute_difference_in_changes_between_members_as_percent_of_their_mean_size": 4.5}}}, {"quantity": "shift from the substrate's own line, of a surface atom that the species has changed, in eV", "methods_and_checks": ["Plane-wave PAW DFT in VASP 6.6.1, as the difference of total energies with and without a core hole, corrected on a surface for the hole's periodic images. Each functional takes the same structure, which r²SCAN+rVV10 in our DFT code relaxed, mostly from a learned potential's proposal. Each element's binding energies are tied to one measured line, so the functionals' agreement on their size shows little, and it's their changes between members that test them. The runs have a frozen core, and on our test molecules r²SCAN's 2p shifts of Al, Si, P and S were on average 6 to 7% larger than all-electron PySCF's, by up to 0.6 eV, and some metals' were off by as large a share or more. A small shift whose initial- and final-state parts nearly cancel can be off by a larger one. A member with unlike atoms of an element gives the sort that its note names. Unless the quantity names an element, that atom can be of another element from one member to the next, as the one that binds comes first. Outside metals each face has its own zero, its vacuum level, so a change of binding energy between faces includes that of their potentials, and spectra wouldn't show it as it stands. Members can differ in their site and coverage, and their own records have the known errors."], "members": [{"member": "Ti(NMe2)4", "note": "2p3/2 of surface Ga bonded to 3 As, and to N of the species; its sort is unchecked against measurements", "r²SCAN": -0.07, "HSE06": -0.06, "PBEsol": -0.09}, {"member": "Zr(NMe2)4", "note": "2p3/2 of surface Ga bonded to 3 As, and to N of the species; its sort is unchecked against measurements", "r²SCAN": -0.01, "HSE06": 0.0, "PBEsol": -0.03}, {"member": "Sn(NMe2)4", "note": "2p3/2 of surface Ga bonded to 3 As, and to N of the species; its own record has a doubt; its sort is unchecked against measurements", "r²SCAN": -0.07, "HSE06": -0.06, "PBEsol": -0.08}, {"member": "Hf(NMe2)4", "note": "2p3/2 of surface Ga bonded to 3 As, and to N of the species; its sort is unchecked against measurements", "r²SCAN": 0.01, "HSE06": 0.03, "PBEsol": -0.01}], "agreement": {"margin": 0.1, "all methods": {"on_each_member's_sign": {"agree": 0, "disagree": 0, "too_close_to_tell": 4}, "on_each_pair's_order": {"agree": 0, "disagree": 0, "too_close_to_tell": 6}}, "HSE06 against r²SCAN": {"on_each_member's_sign": {"agree": 0, "disagree": 0, "too_close_to_tell": 4}, "on_each_pair's_order": {"agree": 0, "disagree": 0, "too_close_to_tell": 6}, "mean_difference": 0.0125, "mean_absolute_difference_as_percent_of_the_mean_size": null, "mean_absolute_difference_in_changes_between_members_as_percent_of_their_mean_size": null}, "PBEsol against r²SCAN": {"on_each_member's_sign": {"agree": 0, "disagree": 0, "too_close_to_tell": 4}, "on_each_pair's_order": {"agree": 0, "disagree": 0, "too_close_to_tell": 6}, "mean_difference": -0.0175, "mean_absolute_difference_as_percent_of_the_mean_size": null, "mean_absolute_difference_in_changes_between_members_as_percent_of_their_mean_size": null}}}]}